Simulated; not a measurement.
{"formula": "K2CdAu4S4", "space_group": "Ibam", "property": "large polarons", "method": {"name": "r²SCAN, by Fröhlich's model and Feynman's solution of it, from the band masses, the Born charges and the vibrations at Γ", "program": "dft", "known_error": "In our tests on six simple semiconductors and halides, the electrons' coupling lay within 20% of the value that follows from measurements in five (listed by Devreese, arXiv:cond-mat/0004497) and was half of it in CuCl (whose measured phonon we took from memory), and holes, edges of d or f bands and compounds of Pb, Bi or Po weren't tested."}, "notes": ["Spin–orbit coupling is left out. Where an edge is made of the levels of Au, other than s levels, it can change that carrier's mass severalfold, and the other values change with the mass.", "Masses are in electron masses, at the polar phonons' energy from each band edge, and α is the Fröhlich coupling. The model leaves out short-range forces, which can trap a carrier whatever its α.", "Here k is in the reciprocal vectors of the cell that is given.", "The remaining notes are on the crystal's structure and ground state.", "The gap in r²SCAN is typically 20 to 30% too narrow, by our tests.", "With spin–orbit coupling a gap in r²SCAN is usually too narrow, so it needn't be nearer the real one than the gap without."], "caution": "Some of these results are doubtful; see the notes after them.", "values": {"electron_frohlich_coupling": null, "electron_polaron_binding_meV": null, "electron_polaron_mass_m_e": null, "hole_frohlich_coupling": null, "hole_polaron_binding_meV": null, "hole_polaron_mass_m_e": null, "mean_longitudinal_polar_phonon_meV": null}, "structure": {"cell": {"a": 7.027, "b": 10.628, "c": 14.737}, "sites": [["K", "8j", 0.1632, 0.152, 0], ["Cd", "4a", 0, 0, 0.25], ["Au", "8e", 0.25, 0.25, 0.25], ["Au", "8i", 0, 0.5, 0.1363], ["S", "16k", 0.2177, 0.1117, 0.3703]], "relaxed_in": "r²SCAN", "starting_structure": "a measured one from the Crystallography Open Database"}, "ground_state": {"method": "r²SCAN", "program": "dft", "energy_above_hull_meV_per_atom": 0, "magnetic_order": "none"}, "notes_on_the_results": {"notes": ["A polar vibration is so soft that the coupling depends on small errors in the forces. The lowest polar one lies at 26 cm⁻¹, and its kinetic energy is 88% Au. Adding (2.5 meV)² to the square of each vibration's energy changes the coupling by more than our limit of 8%.", "ε∞ is 5.33 and ε₀ is 9.30, and 1/ε∞ − 1/ε₀, as a mean over directions, is 0.0808. The longitudinal polar modes that screen most lie between 5 and 39 meV. One mean stands for them only roughly. Of all this, only ε∞ counts as a value.", "Electrons, at the zone-boundary point k = (0, 0, 1): the conductivity mass is 0.43, and α uses ⟨√m⟩² = 0.48. Summed over the polar modes, α is 1.81, and with a mean phonon of 15 meV the length √(ħ/2mω) is 23.3 Å. The polaron is bound by 27.1 meV, and its mass is 0.63. With the band's anisotropy, the coupling is taken to add to the polaron's mass as α = 2.04 would in a round band. By direction and band, the masses run from about 0.29 to 1.5 or more, so one mass stands for them only roughly. Another valley at Γ, 0.11 eV further from the gap, is left out. None of these numbers for the electrons counts as a value, since they rest on that soft vibration.", "Holes, at the zone-boundary point k = (0.5, 0.5, 0): the conductivity mass is 1.5, and α uses ⟨√m⟩² = 1.9. Summed over the polar modes, α is 3.54, and with a mean phonon of 15 meV the length √(ħ/2mω) is 11.8 Å. The polaron is bound by 54.7 meV, and its mass is 5.2. With the band's anisotropy, the coupling is taken to add to the polaron's mass as α = 4.73 would in a round band. By direction and band, the masses run from about 0.79 to 9.6 or more, so one mass stands for them only roughly. None of these numbers for the holes counts as a value, since they rest on that soft vibration.", "The remaining notes are on the crystal's structure and ground state.", "The ground state's band edges weren't searched for again with spin–orbit coupling, so its gap with that may be too wide."]}, "run_times": {"this_property": ["r²SCAN DFPT Γ-point phonons, permittivity and Born charges with their ground state (22 atoms, 32 k-points, further k-points of its own for the field's response): 3.5 min on 16 vCPUs (Intel Xeon).", "r²SCAN single point with band energies, 2 runs (22 atoms, 24 k-points): 27 s (bands at 56 k-points) and 37 s (bands at 91 k-points) on 16 vCPUs (Intel Xeon).", "r²SCAN single point with band energies, 4 runs (22 atoms, 24 k-points): from 21 s (bands at 4 k-points) to 35 s (bands at 10 k-points) on 4 vCPUs (Intel Xeon), summing to 1.8 min.", "Together these used 81 vCPU-minutes."]}}